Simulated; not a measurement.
{"formula": "TiIr", "space_group": "Pm-3m", "property": "orbital make-up of the electronic states", "method": {"name": "r²SCAN, with Löwdin's projections of the states", "program": "our DFT code", "known_error": "In our tests on 61 crystals, our DFT code and VASP agreed within 0.05 eV on a centre and 1 point on a share nine times in ten, but another choice of orbitals often changes a share by 10 to 60% of itself, and typically moves a centre by 0.1 eV, or by 0.3 for an early metal's d and 0.7 for a metal's p."}, "notes": ["Our DFT code projects the states on free atoms' orbitals, made orthogonal by Löwdin's method, and our own script averages over energy, so counts and shares are approximate.", "A shell's centre is the mean energy of the middle 80% of its filled states, over all its element's atoms, and its marks are the means around their 10% and 90% points. Its count includes its share of the bonds, so a formally empty shell has one too.", "Energies are from the Fermi level, and states are counted down to −12 eV, or −17 for Ti 3d. A shell may have gaps between its marks, so its centre is a mean and needn't be a level. Weight in a distant band can pull a mark far out, and the centre too.", "Densities of states are of both spins, and are converged to about 5%, except beside narrow peaks and in dips. Those at the Fermi level are averaged over about 0.1 eV, so beside a steep edge they take in its tail.", "The rest of the states lies in shells that aren't named, such as most elements' outer s, or in no orbital, as between the atoms. Most metals' empty p shells aren't projected on, so their neighbours' counts and shares take in part of that weight.", "These states are calculated without spin–orbit coupling, which would split Ir 5d.", "The remaining notes are on the crystal's structure and ground state.", "A real form can lie above another if it is made at high pressure or temperature. DFT can also misrank two forms, as r²SCAN puts rutile above anatase, and hcp Co above bcc.", "The magnetic orders were compared without spin–orbit coupling, which is strong on Ir, and can change which is lowest."], "caution": "The crystal's structure or ground state is in some doubt; see the notes after the results.", "structure": {"cell": {"a": 3.106}, "sites": [["Ti", "1a", 0, 0, 0], ["Ir", "1b", 0.5, 0.5, 0.5]], "relaxed_in": "r²SCAN", "starting_structure": "a calculated one from the Materials Project"}, "values": {"filled_shells": {"Ti 3d": {"electrons_per_atom": 2.8, "centre_eV": -3.23, "lower_mark_eV": -5.8, "upper_mark_eV": -0.3}, "Ir 5d": {"electrons_per_atom": 8.0, "centre_eV": -4.04, "lower_mark_eV": -5.7, "upper_mark_eV": -2.1}}, "states_at_the_fermi_level_per_eV_per_atom": 0.96, "mean_states_per_eV_per_atom_in_ranges_from_the_fermi_level": {"−1.5 to 0 eV": 0.4, "−0.3 to 0 eV": 0.82, "0 to 0.3 eV": 1.4, "0 to 1.5 eV": 1.74}, "shares_at_the_fermi_level_percent": {"Ti 3d": 66, "Ir 5d": 26, "the rest": 8}, "states_at_the_fermi_level_per_eV_per_atom_of_its_element": {"Ti 3d": 1.26, "Ir 5d": 0.5}}, "ground_state": {"method": "r²SCAN", "program": "our DFT code", "energy_above_hull_meV_per_atom": 112, "magnetic_order": "ferromagnetic"}, "notes_on_the_results": {"notes": ["Within 1.5 eV of the Fermi level the density of states, per eV and atom and averaged over about 0.1 eV, is highest (2.19) at +0.90 eV. Within 1.5 eV of the Fermi level it is lowest (0.15) at −1.05 eV.", "The remaining notes are on the crystal's structure and ground state.", "The crystal lies 112 meV per atom above another structure of this formula, one from OQMD in space group Cmmm.", "DFT often gives a metal weak moments that the real one lacks, so this one's may not be real."]}, "run_times": {"this_property": ["Our DFT code, r²SCAN single point with density of states (2 atoms, 11×11×11 k-mesh, 21×21×21 k-mesh for the density of states, spin-polarised): 8 s on 4 vCPUs (AMD EPYC)."]}}